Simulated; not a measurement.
{"formula": "CrV2Se2S4", "space_group": "Pc", "property": "magnetic moments under pressure", "method": {"name": "r²SCAN+rVV10, from cells of slightly less and more volume with the shape and atoms relaxed, at 0 K", "program": "dft", "known_error": "In our tests of r²SCAN on three strongly magnetic metals, the net moment's fall with pressure was within 12% of the measured one in two of them, but three times too small in YFe₂, and in 29 crystals whose d ln m/d ln V was 1 or more, another meta-GGA found no magnetic order in half, and typically differed by a factor of two in the rest."}, "notes": ["Its molecules, chains or layers are only weakly bound to one another, so the modulus, and any slope per GPa, is rough.", "The remaining notes are on the crystal's structure and ground state.", "Without a U, r²SCAN+rVV10 can turn an insulating sulfide or selenide with moments into a metal, as r²SCAN did GaV₄S₈ in our tests, though most such metals had no gap in HSE06 either.", "r²SCAN+rVV10 can give a metal moments that are too large, or that the real one lacks, and can choose the wrong order."], "values": {"log_moment_slope_with_log_volume": 0.82, "hydrostatic_bulk_modulus_GPa": 35.0}, "structure": {"cell": {"a": 18.586, "b": 3.211, "c": 5.546, "beta": 95.73}, "sites": [["Cr", "2a", 0, 0.2482, 0], ["V", "2a", 0.336, 0.2533, 0.7786], ["V", "2a", 0.6614, 0.2532, 0.2186], ["Se", "2a", 0.0862, 0.2495, 0.3628], ["Se", "2a", 0.9138, 0.2495, 0.3052], ["S", "2a", 0.257, 0.25, 0.0858], ["S", "2a", 0.4152, 0.2498, 0.1385], ["S", "2a", 0.5824, 0.2498, 0.8587], ["S", "2a", 0.7406, 0.2499, 0.9116]], "relaxed_in": "r²SCAN+rVV10", "starting_structure": "a calculated one from the Alexandria database"}, "ground_state": {"method": "r²SCAN+rVV10", "program": "dft", "energy_above_hull_meV_per_atom": 119, "magnetic_order": "antiferromagnetic"}, "notes_on_the_results": {"notes": ["With 2% less and more volume (steps of 0.02 in ln V), and the shape and atoms relaxed, in the same magnetic order, the pressure changes by +0.78 and −0.62 GPa, which is a bulk modulus of 35.0 GPa. Each 1% of volume changes a by 0.74%, b by 0.14% and c by 0.12%, and the angles too.", "The integral of the spin density's size, which is 0.46 μB per atom, changes by −1.75% when squeezed and by +1.52% when stretched, so d ln m/d ln V is 0.82.", "The remaining notes are on the crystal's structure and ground state.", "The crystal's structure is within 0.1 Å of space group R3m.", "The crystal's relaxation began in space group P3m1 with 9 atoms in the primitive cell, and didn't keep that symmetry."]}, "run_times": {"this_property": ["r²SCAN+rVV10 relaxation in a fixed cell, 7 runs (36 atoms, 140 k-points, spin-polarised): from 1.9 min (2 steps) to 3.7 min (5 steps) on 16 vCPUs (AMD EPYC), summing to 20 min."]}}